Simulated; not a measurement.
{"formula": "RbFe3(CO3)4", "space_group": "C2", "property": "refractive index and optical absorption", "method": {"name": "r²SCAN+U by independent particles, moved to HSE06's gap, without excitons, local fields, phonons or spin–orbit coupling", "program": "dft", "known_error": "We have no test on magnets, and in our tests on 54 other crystals with direct gaps over 1.2 eV, it missed the refractive index measured below the gap by 3% on average."}, "notes": ["In a magnet one shift for all transitions is crude, and those within an ion's own shell, which colour many such crystals, are missing.", "HSE06 can hold up moments and open a false gap in a compound that is really a metal, as many with one d electron or a mixed valence are.", "The onsets share the error of HSE06's gap. In our tests on 44 magnetic insulators of 3d metals, HSE06 missed the measured gap, mostly an edge of absorption, by 0.7 eV on average, and was usually too wide.", "The remaining notes are on the crystal's structure and ground state.", "In our tests on oxides, the gap in r²SCAN with a U missed measured ones by 0.5 eV on average, and was about as often too wide as too narrow.", "r²SCAN+U can choose the wrong magnetic order, or give one to a crystal that really has none.", "With a U, an order of the d orbitals can distort a crystal far more than it really does."], "caution": "Some of these results are doubtful; see the notes after them.", "structure": {"cell": {"a": 7.972, "b": 9.461, "c": 6.205, "beta": 108.37}, "sites": [["Rb", "2a", 0, 0, 0], ["Fe", "2a", 0, 0.4393, 0], ["Fe", "4c", 0.2264, 0.7564, 0.5466], ["C", "2b", 0, 0.0237, 0.5], ["C", "2b", 0, 0.4772, 0.5], ["C", "4c", 0.2215, 0.7133, 0.0444], ["O", "2b", 0, 0.6102, 0.5], ["O", "2b", 0, 0.8845, 0.5], ["O", "4c", 0.0507, 0.4058, 0.3512], ["O", "4c", 0.1198, 0.0855, 0.4421], ["O", "4c", 0.1758, 0.5833, 0.9964], ["O", "4c", 0.1933, 0.7797, 0.2029], ["O", "4c", 0.1956, 0.2758, 0.0831]], "relaxed_in": "r²SCAN+U (U = 2.5 eV on Fe)", "starting_structure": "a calculated one from the Alexandria database"}, "values": {"refractive_index_at_long_wavelengths": 1.91, "electronic_permittivity": 3.64, "refractive_index_at_589_nm": 1.84, "refractive_index_at_589_nm_by_polarisation": {"at 53° from c": 1.68, "at 41° from c": 1.89, "at 24° from b": 1.93}, "birefringence_at_long_wavelengths": 0.214, "birefringence_at_589_nm": 0.245, "abbe_number": null, "onset_of_direct_absorption_at_1_per_μm_eV": 0.91, "onset_above_band_gap_eV": 0.0, "onset_of_direct_absorption_at_10_per_μm_eV": 3.78, "direct_absorption_at_589_nm_per_μm": 0.64, "efficiency_of_an_ideal_solar_cell_0.5_μm_thick_by_direct_absorption_percent": 19.1}, "ground_state": {"method": "r²SCAN+U", "program": "dft", "energy_above_hull_meV_per_atom": 54, "magnetic_order": "antiferromagnetic"}, "notes_on_the_results": {"notes": ["Every transition is moved up by 0.43 eV, which makes the least direct gap 0.91 eV, as in HSE06. That is also its band gap.", "The transition across r²SCAN+U's least direct gap is forbidden or nearly so: its Kane energy 2|p|²/m is under 0.01 eV. No transition at that point up to 3.0 eV higher has a mean Kane energy of 1 eV.", "Some polarisation reaches 1 per μm at 0.91 eV, and at 1.09 eV all of them do, a spread of 0.18 eV. The first polarisation lies at 38° from b and the last at 20° from a, 73° apart.", "Up to 8 eV, the mean ε₂, smoothed by 0.1 eV, has peaks of 1.2 at 1.1 eV, 0.24 at 1.8 eV, 0.93 at 3.2 eV and 1.4 at 4.0 eV.", "Light of 589 nm lies above the direct gap, so the index there is the real part of a complex one, which we haven't tested and which can change fast with the wavelength. The mean index rises by 0.1180 from 656 to 486 nm, for an Abbe number of 7.1, which doesn't count, since the crystal absorbs at or near those wavelengths.", "Sunlight (AM1.5G) offers 52.1 mA/cm² above the band gap of 0.91 eV, of which a film 500 nm thick on a mirror, with no reflection at its front, absorbs 34.1. With only the radiative loss of a perfect absorber with that gap, a film's efficiency would be 19.1%.", "The remaining notes are on the crystal's structure and ground state.", "The crystal's relaxation began in space group R32 with 20 atoms in the primitive cell, and didn't keep that symmetry.", "The pattern of the opposed spins is in doubt, since the order that was lowest in rougher runs seems to lack a change of structure by which the ground state gained."]}, "run_times": {"this_property": ["HSE06 single point with band energies, 2 runs (40 atoms, 18 k-points, bands at 7 k-points, spin-polarised): 5.0 to 5.2 min each on 16 vCPUs (Intel Xeon).", "PBEsol+U single point, 2 runs (40 atoms, 9 k-points, spin-polarised): 20 to 21 s each on 4 vCPUs (AMD EPYC).", "PBEsol+U search for the lowest filling of the orbitals (40 atoms, 9 k-points, spin-polarised, light settings): 7.9 min on 4 vCPUs (AMD EPYC).", "r²SCAN+U single point with independent-particle optics (40 atoms, 256 k-points, 279 bands, k·p interpolation between the k-points, spin-polarised): 5.8 min on 32 vCPUs (AMD EPYC).", "r²SCAN+U single point with independent-particle optics (40 atoms, 256 k-points, 1 k-point for the optics, 75 empty bands, spin-polarised): 52 min on 16 vCPUs (Intel Xeon).", "Together these used 20 vCPU-hours."]}}